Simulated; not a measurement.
{"formula": "BeAs2", "space_group": "C2/c", "property": "point defect", "of": {"defect": "N on As's site", "site": ["As", "8f", 0.1691, 0.0627, 0.9273]}, "method": {"name": "r²SCAN supercell at one k-point, searched from several starting structures in PBEsol, corrected for its size, and set against HSE06's band edges", "program": "VASP 6.6.1, with our DFT code for the band edges and the permittivity, and pydefect 0.10.1 for the correction", "known_error": "This sort of defect wasn't checked systematically, but donors' levels deeper than 0.1 eV were 0.4 eV from measured ones on average, and anion vacancies' 0.6 eV; formation energies were 0.5 eV off for Schottky and Frenkel pairs, nearly all in halides, and a like calculation of neutral oxygen vacancies was 0.8 eV off."}, "notes": ["N₂ is taken as no richer than at 1000 K and 1 bar, and all else is at 0 K.", "An electron that might trap itself beside it wasn't sought. Only the nearest neighbours are listed, so longer bonds may be left out."], "values": {"host_band_gap_eV": 1.01, "stable_charges": [0], "transition_levels": [], "formation_energy_with_fermi_level_at_valence_band_top_eV": {"0": 2.96, "-2": 5.23}, "formation_energy_with_fermi_level_in_mid_gap_eV": 2.96, "growth_for_these_energies": {"favours_the_defect": "most", "chemical_potentials_from_elements_at_0_K_eV": {"N": -1.98, "As": 0.0}, "in_equilibrium_with": ["elemental As", "solid Be₃N₂ from the Materials Project"]}}, "structure": {"cell": {"a": 10.694, "b": 10.692, "c": 8.369, "beta": 108.61}, "sites": [["Be", "8f", 0.0826, 0.1862, 0.0755], ["Be", "8f", 0.17, 0.4389, 0.4242], ["As", "4e", 0, 0.0746, 0.25], ["As", "4e", 0, 0.5503, 0.25], ["As", "8f", 0.0798, 0.3125, 0.5705], ["As", "8f", 0.1691, 0.0627, 0.9273], ["As", "8f", 0.2381, 0.3122, 0.2504]], "relaxed_in": "r²SCAN", "starting_structure": "a guess, made by putting other elements into another crystal's structure, and relaxing or resizing it with learned potentials"}, "ground_state": {"method": "r²SCAN", "program": "our DFT code", "energy_above_hull_meV_per_atom": 0, "magnetic_order": "none"}, "notes_on_the_results": {"notes": ["Charges from +2 to −2 were calculated, in a supercell of 48 atoms whose images lie 9.9 Å apart. There, at one mean-value k-point, away from Γ, VASP relaxed 19 defect structures with PBEsol, and then, with r²SCAN, the best at each charge that the defect held. A relaxation stops, often at its first step in the second functional, once it is predicted to gain under 4 meV more in the first or 8 meV in the second, and that gain is counted. One that runs out of steps may have up to 50 meV left. The size correction (after Kumagai and Oba) uses a static permittivity of 11.5 to 12.0 by axis. Of three sites it is on the one that is lowest at a charge of 0, by 0.49 and 0.53 eV in PBEsol. Its other charges were started only there, and on another site its levels may differ. Of the five sites that As has, only three were calculated.", "Aligned by the mean electrostatic potential, HSE06's valence-band top lies 0.23 eV below r²SCAN's, and its conduction-band bottom 0.16 eV above r²SCAN's, whose gap is 0.63 eV with the supercell's settings. Unless it is said below, a deep level stays put while those edges move, so its depth changes by that edge's shift.", "The defect is neutral at every Fermi level, with no level in the gap. No negative state was found to be stable in the gap (though the crossing (0/−2) lies only 0.12 eV inside the conduction band).", "At a charge of 0, it has 2 Be at 1.75 Å and 2 As at 2.03 to 2.06 Å, where As had 2 Be at 2.21 Å and 2 As at 2.43 Å.", "At a charge of −2 it or the atoms near it can rearrange, but the best such structure that was found misses being stable by 0.25 eV where it comes nearest: it has 2 Be at 1.64 Å and 1 As at 1.88 Å, where As had 2 Be at 2.21 Å and 2 As at 2.43 Å (of which 1 As is now 2.94 Å away), and lies 0.5 Å off the site.", "The remaining notes are on the crystal's structure and ground state.", "At its size, the gap in r²SCAN is typically 20 to 40% too narrow, by our tests, and can be under half the real one."]}, "run_times": {"this_property": ["Our DFT code, r²SCAN single point (24 atoms, 18 k-points): 17 s on 4 vCPUs (AMD EPYC).", "Our DFT code, HSE06 single point with band energies, 2 runs (24 atoms, 45 k-points): 4.1 min (bands at 2 k-points) and 4.5 min (bands at 1 k-point) on 32 vCPUs (AMD EPYC).", "Our DFT code, r²SCAN single point with band energies (24 atoms, 45 k-points, bands at 4 k-points): 12 s on 16 vCPUs (AMD EPYC).", "Our DFT code, r²SCAN DFPT Γ-point phonons, permittivity and Born charges with their ground state (24 atoms, 100 k-points, further k-points of its own for the field's response): 5.8 min on 16 vCPUs (AMD EPYC).", "pydefect, finite-size charge corrections, 16 runs: 2 s each on 4 vCPUs (Intel Xeon), summing to 32 s.", "Its runs, timed or not, include those on the perfect crystal, and any on an element, but not those behind its hull of competing phases."]}}